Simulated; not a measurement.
{"formula": "Cu3Si", "space_group": "Imm2", "property": "orbital make-up of the electronic states", "method": {"name": "r²SCAN, with Löwdin's projections of the states", "program": "our DFT code", "known_error": "In our tests on 61 crystals, our DFT code and VASP agreed within 0.05 eV on a centre and 1 point on a share nine times in ten, but another choice of orbitals often changes a share by 10 to 60% of itself, and typically moves a centre by 0.1 eV, or by 0.3 for an early metal's d and 0.7 for a metal's p."}, "notes": ["Our DFT code projects the states on free atoms' orbitals, made orthogonal by Löwdin's method, and our own script averages over energy, so counts and shares are approximate.", "A shell's centre is the mean energy of the middle 80% of its filled states, over all its element's atoms, and its marks are the means around their 10% and 90% points. Its count includes its share of the bonds, so a formally empty shell has one too.", "Energies are from the Fermi level, and states are counted down to −12 eV, or −17 for Si 3p. A shell may have gaps between its marks, so its centre is a mean and needn't be a level. Weight in a distant band can pull a mark far out, and the centre too.", "Densities of states are of both spins, and are converged to about 5%, except beside narrow peaks and in dips. Those at the Fermi level are averaged over about 0.1 eV, so beside a steep edge they take in its tail."], "caution": "Some of these results are doubtful; see the notes after them.", "structure": {"cell": {"a": 2.636, "b": 8.103, "c": 4.37}, "sites": [["Cu", "2a", 0, 0, 0], ["Cu", "4d", 0, 0.2455, 0.3454], ["Si", "2b", 0, 0.5, 0.004]], "relaxed_in": "r²SCAN", "starting_structure": "a calculated one from the Alexandria database"}, "values": {"filled_shells": {"Cu 3d": {"electrons_per_atom": 9.7, "centre_eV": -3.65, "lower_mark_eV": -5.2, "upper_mark_eV": -2.3}, "Si 3p": {"electrons_per_atom": 3.3, "centre_eV": -4.98, "lower_mark_eV": -8.8, "upper_mark_eV": -1.0}}, "states_at_the_fermi_level_per_eV_per_atom": 0.24, "mean_states_per_eV_per_atom_in_ranges_from_the_fermi_level": {"−1.5 to 0 eV": 0.33, "−0.3 to 0 eV": 0.26, "0 to 0.3 eV": 0.23, "0 to 1.5 eV": 0.22}, "shares_at_the_fermi_level_percent": {"Si 3p": 29, "Cu 3d": 26, "the rest": 45}, "states_at_the_fermi_level_per_eV_per_atom_of_its_element": {"Cu 3d": 0.083, "Si 3p": 0.28}}, "ground_state": {"method": "r²SCAN", "program": "our DFT code", "energy_above_hull_meV_per_atom": 62, "magnetic_order": "none"}, "notes_on_the_results": {"notes": ["Within 1.5 eV of the Fermi level the density of states, per eV and atom and averaged over about 0.1 eV, is highest (0.41) at the lower end of that range. Within 1.5 eV of the Fermi level it is lowest (0.17) at +1.05 eV.", "The rest of the states lies in shells that aren't named, such as most elements' outer s, or in no orbital, as between the atoms. At the Fermi level it is so large that the named shells are a poor description. Most metals' empty p shells aren't projected on, so their neighbours' counts and shares take in part of that weight.", "The remaining notes are on the crystal's structure and ground state.", "Another structure of this formula, one built by analogy in space group Pmmn, lies 50 meV per atom below the crystal."]}, "run_times": {"this_property": ["Our DFT code, r²SCAN single point with density of states (4 atoms, 14×14×14 k-mesh, 26×26×26 k-mesh for the density of states): 40 s on 16 vCPUs (AMD EPYC)."]}}